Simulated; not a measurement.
{"formula": "CaMg4Rh2", "space_group": "P4_2/mnm", "property": "Bader charges", "method": {"name": "r²SCAN, with Bader's analysis of the density", "program": "our DFT code", "known_error": "In our tests on over 100 crystals, our DFT code's and VASP's mean charges of an element differed by 0.01 e in the median, and by about 0.3 e at most, in perchlorates, where our DFT code's match a calculation with all the electrons."}, "notes": ["A Bader charge is not an oxidation state: in a salt it's usually smaller, and in an alloy it also counts how the atoms share the space.", "Our own script averages the atoms' charges, and gives any maximum of the density on a bond between two like atoms of a non-metal or metalloid to those atoms.", "Electrons between the atoms, as in an electride, count as an atom's unless the density has a maximum there."], "structure": {"cell": {"a": 8.044, "c": 4.346}, "sites": [["Ca", "2a", 0, 0, 0], ["Mg", "8i", 0.169, 0.5847, 0], ["Rh", "4f", 0.2655, 0.2655, 0]], "relaxed_in": "r²SCAN", "starting_structure": "a calculated one from the Alexandria database"}, "values": {"mean_charges_e": {"Ca": 1.39, "Mg": 1.37, "Rh": -3.44}, "mean_basin_volumes_Å3": {"Ca": 15.1, "Mg": 7.9, "Rh": 47.0}}, "ground_state": {"method": "r²SCAN", "program": "our DFT code", "energy_above_hull_meV_per_atom": 83, "magnetic_order": "none"}, "run_times": {"this_property": ["Our DFT code, r²SCAN single point with Bader charges (14 atoms, 288 k-points): 47 s on 4 vCPUs (Intel Xeon)."]}}